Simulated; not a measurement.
{"formula": "CaWO4", "space_group": "I4_1/a", "property": "point defect", "of": {"defect": "interstitial Ca"}, "method": {"name": "DD-RSH-CAM supercell at one k-point, with the atoms held where r²SCAN left them after a search in PBEsol, and corrected for its size", "program": "VASP 6.6.1, with our DFT code for the band gap and the permittivities, and pydefect 0.10.1 for the correction", "known_error": "This sort of defect wasn't checked systematically, but donors' levels deeper than 0.1 eV were 0.4 eV from measured ones on average, and anion vacancies' 0.2 eV."}, "notes": ["Charges from +2 to −2 were calculated, in a supercell of 60 atoms whose images lie 10.0 Å apart. There, at one mean-value k-point, away from Γ, VASP relaxed twelve defect structures with PBEsol, and then, with r²SCAN, the best at each charge that the defect held. A relaxation stops, often at its first step in the second functional, once it is predicted to gain under 4 meV more in the first or 8 meV in the second, and that gain is counted. One that runs out of steps may have up to 50 meV left. The size correction (after Kumagai and Oba) uses a static permittivity of 9.3 to 10.9 by axis.", "Only its likeliest places were calculated, so a lower one may have been missed.", "The remaining notes are on the crystal's structure and ground state.", "In a wide-gap oxide of Ti, V, Nb, Ta, Mo or W, the gap in r²SCAN is typically 0 to 15% below the measured edge of absorption, by our tests."], "caution": "Some of these results are doubtful; see the notes after them.", "values": {"stable_charges": null, "transition_levels": null}, "structure": {"origin_choice": 2, "cell": {"a": 5.243, "c": 11.341}, "sites": [["Ca", "4a", 0, 0.25, 0.125], ["W", "4b", 0, 0.25, 0.625], ["O", "16f", 0.1535, 0.0087, 0.711]], "relaxed_in": "r²SCAN", "starting_structure": "a calculated one from the Materials Project"}, "ground_state": {"method": "r²SCAN", "program": "our DFT code", "energy_above_hull_meV_per_atom": 0, "magnetic_order": "none"}, "notes_on_the_results": {"notes": ["VASP then ran DD-RSH-CAM on five of the defect's structures and on the perfect cell, with the atoms held. Those are the states that were stable in r²SCAN or might become so, and the hybrid hasn't tested any other charge. The valence-band top is the perfect cell's highest level, moved by r²SCAN's step from its k-point to the true top, and the gap of 7.3 eV is DD-RSH-CAM's by our DFT code. These values leave out spin–orbit coupling, which narrows the ground state's gap by 0.04 eV. DD-RSH-CAM's share of exact exchange falls from 100% at short range to 28% at long range, which is the inverse of the crystal's electronic permittivity, and is half way between at 0.3 Å. Where a band edge is made of d levels whose shell isn't full, DD-RSH-CAM's gap can be far too wide: by 1 to 3 eV in the monoxides from MnO to NiO (Liu et al., 2020, J. Phys.: Condens. Matter 32, 015502). In our tests it is 0.7 eV too wide in TiO₂, whose shell is empty, and in LiCoO₂, whose cobalt has no moment, it is 6.5 eV where HSE06 gives 4.2.", "Its levels in DD-RSH-CAM aren't settled, since not every run finished soundly.", "Counting from the valence-band top, the study from r²SCAN's energies, in HSE06's gap of 5.7 eV, has (+2/+1) at 3.87 eV; (+1/0) at 4.55 eV; (0/−1) at 4.82 eV. That puts (+2/+1) 1.82 eV, (+1/0) 1.13 eV and (0/−1) 0.87 eV below HSE06's conduction-band bottom. Not all of that study's levels are settled.", "These further numbers aren't settled. By DD-RSH-CAM's own states, at +2, +1, 0 and −1, (+2/+1) lies 2.60 eV below the conduction-band bottom, and (+1/−1) lies 1.79 eV below the conduction-band bottom.", "The remaining notes are on the crystal's structure and ground state.", "The crystal's relaxation began in space group C2/c with 12 atoms in the primitive cell, and ended within 0.03 Å of the higher symmetry of space group I4_1/a.", "An estimate puts this formula's other structure higher. It rests on a stored DFT result in our DFT code's r²SCAN+rVV10, shifted by a fit to the scale of our DFT code's r²SCAN. Only the shift depends on a structure that a learned potential relaxed."]}, "run_times": {"this_property": ["Our DFT code, r²SCAN DFPT permittivity and Born charges with their ground state (12 atoms, 60 k-points, 60-point k-mesh for the density and further k-points of its own for the field's response): 10 s on 16 vCPUs (AMD EPYC).", "Our DFT code, RPA@r²SCAN dielectric matrix at one q-point with its ground state (12 atoms, 6 k-points, 650 empty bands, 150 eV screening cutoff): 10 s on 16 vCPUs (AMD EPYC).", "Our DFT code, DD-RSH-CAM single point (12 atoms, 32 k-points): 19 s on 16 vCPUs (AMD EPYC).", "Our DFT code, DD-RSH-CAM's screened stand-in single point with band energies (12 atoms, 32 k-points, bands at 2 k-points): 36 s on 16 vCPUs (AMD EPYC).", "Our DFT code, r²SCAN single point, 2 runs (12 atoms): 8 s (60 k-points) and 14 s (245 k-points) on 4 vCPUs (AMD EPYC).", "Our DFT code, HSE06 single point with band energies (12 atoms, 32 k-points, bands at 2 k-points): 32 s on 16 vCPUs (AMD EPYC).", "Our DFT code, r²SCAN single point with band energies (12 atoms, 128 k-points, bands at 4 k-points): 10 s on 4 vCPUs (AMD EPYC).", "Our DFT code, r²SCAN DFPT Γ-point phonons, permittivity and Born charges with their ground state (12 atoms, 60 k-points, 60-point k-mesh for the density and further k-points of its own for the field's response): 18 s on 16 vCPUs (AMD EPYC).", "pydefect, finite-size charge corrections, 16 runs: 2 to 3 s each on 4 vCPUs (AMD EPYC), summing to 34 s.", "Its runs, timed or not, include those on the perfect crystal, and the semilocal search for the defect's structures."]}}